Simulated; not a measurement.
{"formula": "Sb2S3", "space_group": "Pnma", "property": "sound speeds, the Debye temperature, and rough estimates of the thermal conductivity", "method": {"name": "Christoffel's equation for sound, starting from the crystal as relaxed in r²SCAN+D4", "program": "dft", "run_in": "r²SCAN+D4", "by_quantity": ["Debye temperature, longitudinal speed of sound, transverse speed of sound: r²SCAN+D4, from the elastic constants"], "in_general": "The elastic constants, from strained cells in the ground state's own method, give the speeds and the Debye temperature. Cahill's model gives the conductivity of a glass, and Slack's formula a rough one for the crystal, with no scattering calculated and the anharmonicity guessed from Poisson's ratio. In our test on 51 measured crystals, with r²SCAN's elastic constants, Slack's was typically off by a factor of 2.6, either way. The ground state's own program gives the stresses. Our own scripts fit the elastic constants to them, and apply the published formulas."}, "notes": ["Its strongest bonds join up in one direction at most, so the forces between its chains, molecules, ions or lone atoms set most of its speeds. Vibrations, which are left out, would soften those forces."], "structure": {"cell": {"a": 11.543, "b": 3.84, "c": 11.248}, "sites": [["Sb", "4c", 0.0303, 0.25, 0.1733], ["Sb", "4c", 0.3537, 0.25, 0.9653], ["S", "4c", 0.0493, 0.25, 0.6218], ["S", "4c", 0.2035, 0.25, 0.3099], ["S", "4c", 0.376, 0.25, 0.561]], "relaxed_in": "r²SCAN+D4", "starting_structure": "a measured one from the Crystallography Open Database"}, "values": {"longitudinal_sound_speed_of_a_polycrystal_in_km/s": 3.26, "shear_sound_speed_of_a_polycrystal_in_km/s": 1.88, "Debye_mean_of_the_sound_speeds_in_km/s": 1.99, "highest_sound_speed_in_any_direction_in_km/s": 4.63, "lowest_sound_speed_in_any_direction_in_km/s": 1.35, "acoustic_impedance_of_a_polycrystal_in_MRayl": 14.7, "Debye_temperature_from_the_elastic_constants_in_K": 203, "least_lattice_thermal_conductivity_at_300_K_by_Cahill's_model_in_W/(m_K)": 0.44, "lattice_thermal_conductivity_at_300_K_by_Slack's_formula_in_W/(m_K)": 1.1}, "notes_on_the_results": {"notes": ["Sound, from the elastic constants by the DFT code's r²SCAN+D4: in a polycrystal 3.26 km/s lengthwise and 1.88 in shear, from a bulk modulus of 26.6 GPa, a shear modulus of 16.0 GPa and a density of 4.53 g/cm³. Its acoustic impedance is 14.7 MRayl.", "The three waves' speeds in km/s are 2.58, 1.68 and 1.35 along a; 4.63, 2.62 and 1.35 along b; 3.05, 2.62 and 1.68 along c. Over all directions they range from 1.35 to 4.63.", "Debye temperature: 203 K, from a mean speed of 1.99 km/s, which is over the single crystal's directions and weights the slowest waves most.", "Cahill's model gives 0.44 W/(m K) at 300 K for the conductivity that its lattice would have as a glass, which is roughly the least that it could have.", "Slack's formula gives 1.1 W/(m K) at 300 K, for 20 atoms in the primitive cell and a Grüneisen parameter of 1.50, which is only guessed from Poisson's ratio, 0.25. No scattering of phonons was calculated.", "A scan of these strained cells with the program dftd4 found no sharp step in D4."]}, "run_times": {"this_calculation": ["r²SCAN+D4 relaxation in a fixed cell for the elastic constants, 7 runs (20 atoms, 40 k-points): from 38 s (4 steps) to 5.2 min (7 steps) on 16 vCPUs (Intel Xeon), summing to 10 min.", "dftd4, D4 dispersion coefficients under strain (20 atoms): 1 s on 4 vCPUs (AMD EPYC).", "Together these used 2.8 vCPU-hours."]}}